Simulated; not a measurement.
{"material": "amorphous SiO₂/largely crystalline HfO₂ with an oxide layer of 50% Dy and 50% Ti", "family": "dipole layers between amorphous silica and largely crystalline hafnia", "design": {"dopant": "Dy", "codopant": "Ti", "share": 50}, "added_cations_1e14_per_cm2": {"Dy": 3.63, "Ti": 3.63}, "method": "Learned potentials made this structure. NEP89 quenched the two films, and PET-MAD relaxed them, and then, with every mass set to 25 u, melted the middle of the stack at 5000 K, held it at 3200 K for 4.5 ps, cooled it to 1400 K in 9 ps and then to 100 K, and relaxed it. r²SCAN in our DFT code at 500 eV (PAW, Γ point, dipole correction) then relaxed it for up to 12 steps, towards 0.12 eV/Å. Atoms tagged 0 stayed where the potentials put them, and those tagged 2 moved as one body. The undoped stacks' and crystalline oxides' values were calculated beforehand in our DFT code, with the same PAW files. A threshold shift is the vacuum step of a blank, which is the same stack with a layer of HfO₂, less this stack's. The learned potential is poor for open 4f shells, so it melted Y in place of Dy, and only the DFT relaxation tells the two apart. There Dy is trivalent, with its 4f electrons held in the core, so their levels are left out of the gap.", "check_against_measurements": "This method missed its check: for six elements, differences between mean shifts were 0.32 V off, where 0.25 was allowed and predicting no change gives 0.44. That supports a large change's direction, and not its size. The other quantities are unchecked. Measured with Dy alone, in other stacks: about −0.25 V from a 1 nm cap, of which an unknown share reached the interface (Van Elshocht et al., Journal of Vacuum Science and Technology B 27, 209, 2009). Measured with Ti alone, in other stacks: about +0.25 V for 1 nm of its oxide (Maeng et al., Applied Physics Letters 96, 082905, 2010).", "limits": "There is no silicon channel, gate metal or fixed charge, and the layer was put at the interface by hand. The potentials have no explicit long-range electrostatics. PET-MAD's energies favour large dipoles more than r²SCAN's do, so it probably exaggerates differences between layers. The slab's free faces can set its gap. The melt's height is fixed by an assumed volume for each oxide, which the added thickness mostly repeats.", "note": "This is one small glass. Its step scatters from glass to glass by 0.6 to 1.2 V, depending on the layer, so only the mean of many is a prediction. A state's shares are as our DFT code divides it among the atoms, and another division would give other shares.", "caution": "Some of these results are doubtful; see the notes after them.", "zero_of_the_shifts": "The blank only adds HfO₂ to HfO₂, which should shift nothing, yet its vacuum step lies 0.26 ± 0.05 V from that of the stack with no layer, for an unknown cause. So the zero of these shifts is unsure by about that much, and those from the blank were mostly more negative than the measured ones. This layer's mean shift is negative from the blank and positive from the stack with no layer, so the calculation doesn't show which way it moves a threshold.", "threshold_shift_of_all_cells_V": {"mean": -0.219, "standard_error": 0.068, "cells": 127, "mean_from_the_stack_with_no_layer": 0.053}, "r2SCAN": {"vacuum_step_hafnia_less_silica_eV": -0.773, "slab_gap_eV": 3.243, "highest_filled_state_shares": {"O": 0.96, "Si": 0.0, "Hf": 0.04, "Ti": 0.0, "Dy": 0.0}, "lowest_empty_state_shares": {"O": 0.21, "Si": 0.01, "Hf": 0.03, "Ti": 0.75, "Dy": 0.01}, "threshold_shift_V": -0.111, "largest_force_left_eV_per_angstrom": 0.662, "dopants": {"Dy": {"effective_coordination_number": 5.85, "oxygen_bond_angstrom": 2.305, "share_of_its_oxygens_on_Si": 0.22, "share_of_its_oxygens_on_Hf": 0.67}, "Ti": {"effective_coordination_number": 3.98, "oxygen_bond_angstrom": 1.86, "share_of_its_oxygens_on_Si": 0.17, "share_of_its_oxygens_on_Hf": 0.42}}, "Si_O_Si_bridges": 46, "oxygens_on_one_Si": 4, "O_O_bonds": 0}, "structure_from_the_learned_potentials": {"cell_angstrom": [10.5, 10.5, 29.0], "elements": "O Si O O O O Si O O O Si O O Si O O Si Si Si O O Si O O O Si Si O Si O O O Si O O Si Si O O Si O Si O Si O O O O Si Si O O Si O O Si O O Si O O O O O O O Si O O O Si O O O Hf O O O O O Hf O O Hf O O Hf O O O Hf O O O Hf O O O Hf O Hf O O O O O O O O O O O Hf O O Hf Hf Hf O O Hf O O Hf Hf Hf Hf Hf Hf Hf O O O Hf Hf Hf O O O O O O Hf O O O Ti O Dy O O Ti O O O O O Ti O Dy O O Dy Ti O Dy", "tags": "0100100010110011011101001011001101001001100010000001001000010111011011111122122211121122122121122121112221121222221121222221212221111111211112121111111111111111111111", "positions_angstrom": [[7.891, 5.193, 6.404], [9.353, 1.943, 10.543], [6.822, 0.282, 8.134], [1.609, 0.13, 8.085], [1.848, 1.536, 10.351], [0.536, 1.276, 5.963], [8.693, 3.921, 7.069], [8.406, 7.182, 8.106], [2.911, 8.838, 11.919], [0.491, 7.145, 7.998], [8.978, 4.628, 10.164], [7.867, 1.833, 9.918], [2.058, 3.404, 5.455], [9.74, 7.282, 9.044], [9.63, 6.098, 10.174], [7.108, 8.923, 9.979], [4.563, 2.6, 8.343], [2.202, 7.529, 12.743], [3.408, 4.932, 11.537], [7.504, 4.459, 10.793], [5.439, 8.671, 7.838], [10.07, 8.495, 11.773], [3.94, 5.146, 5.316], [1.858, 6.798, 5.725], [3.058, 5.36, 10.0], [4.308, 0.776, 6.014], [6.204, 5.39, 10.776], [0.684, 7.337, 12.143], [6.03, 9.64, 8.988], [7.02, 7.79, 5.932], [1.283, 0.742, 18.062], [3.482, 0.972, 12.261], [7.302, 1.797, 8.4], [10.0, 8.542, 10.116], [4.41, 7.724, 5.57], [0.564, 7.515, 6.402], [7.013, 8.292, 11.475], [9.622, 7.086, 5.774], [4.414, 2.258, 5.266], [3.15, 2.072, 11.157], [8.665, 8.925, 16.542], [1.221, 1.483, 8.887], [6.127, 2.892, 8.441], [3.434, 6.524, 6.052], [5.029, 4.8, 11.703], [3.928, 3.719, 7.388], [5.436, 10.142, 5.657], [4.317, 1.161, 7.606], [8.194, 6.815, 6.525], [3.628, 3.622, 5.8], [8.135, 2.38, 7.116], [8.458, 8.479, 12.24], [0.884, 2.815, 6.384], [3.536, 6.479, 7.662], [10.158, 1.326, 9.281], [1.424, 10.497, 6.463], [8.848, 4.271, 8.629], [2.868, 0.084, 5.726], [5.616, 8.594, 6.221], [9.872, 3.475, 10.837], [0.703, 9.109, 6.144], [6.8, 6.719, 11.444], [2.768, 3.505, 11.87], [4.786, 10.092, 9.976], [10.112, 3.799, 6.295], [4.111, 2.505, 9.892], [4.072, 6.322, 9.168], [1.507, 2.741, 7.9], [5.579, 5.676, 9.288], [0.067, 9.551, 12.956], [4.308, 8.952, 11.063], [4.176, 7.66, 10.077], [4.306, 1.174, 18.01], [4.261, 6.57, 17.7], [10.08, 0.671, 22.205], [8.332, 10.055, 21.918], [10.119, 0.875, 20.159], [6.58, 9.733, 23.73], [8.331, 7.331, 21.726], [8.328, 2.081, 21.718], [9.895, 4.898, 18.289], [6.519, 6.369, 20.09], [2.117, 3.442, 16.808], [4.829, 8.585, 23.307], [10.056, 6.115, 20.051], [9.92, 4.28, 16.339], [1.328, 8.587, 23.311], [1.328, 4.808, 21.92], [8.666, 0.628, 17.995], [4.829, 10.056, 21.915], [8.329, 3.332, 23.304], [8.479, 3.439, 13.974], [8.33, 4.806, 21.918], [8.045, 3.615, 18.382], [8.251, 7.464, 19.646], [3.08, 2.04, 23.674], [3.084, 7.291, 23.683], [10.29, 3.307, 19.411], [6.579, 5.92, 22.209], [3.037, 0.842, 20.139], [10.281, 9.825, 17.647], [0.481, 4.645, 14.137], [4.827, 4.808, 21.919], [6.576, 7.292, 23.678], [6.578, 2.04, 23.672], [3.169, 6.099, 19.981], [0.344, 9.745, 15.589], [4.825, 7.332, 21.723], [1.67, 8.625, 17.781], [4.827, 2.082, 21.718], [10.076, 2.039, 23.677], [1.329, 10.057, 21.918], [3.079, 0.671, 22.203], [1.326, 7.334, 21.728], [2.484, 2.301, 14.469], [8.485, 1.962, 19.495], [8.331, 8.584, 23.309], [3.302, 4.763, 18.027], [3.078, 9.733, 23.731], [1.326, 2.084, 21.721], [4.828, 3.332, 23.304], [10.081, 9.731, 23.734], [10.076, 7.289, 23.686], [1.417, 7.325, 19.474], [10.079, 5.922, 22.212], [1.304, 2.048, 19.634], [1.327, 3.334, 23.306], [6.581, 0.669, 22.203], [3.078, 5.922, 22.211], [7.657, 7.126, 16.184], [10.032, 8.553, 19.197], [2.879, 3.338, 19.473], [6.574, 1.278, 19.911], [6.472, 3.796, 17.014], [4.821, 7.491, 19.438], [4.71, 2.248, 19.639], [6.578, 4.48, 23.732], [6.895, 8.695, 18.949], [8.366, 0.11, 14.462], [8.49, 6.403, 17.921], [6.109, 8.294, 15.832], [10.078, 4.48, 23.734], [3.007, 10.065, 18.49], [3.077, 4.48, 23.734], [4.558, 4.166, 16.415], [7.344, 5.174, 15.783], [9.046, 1.709, 13.76], [4.652, 9.084, 17.934], [6.67, 10.191, 17.288], [2.955, 6.119, 12.541], [3.074, 8.618, 19.908], [1.166, 3.266, 15.212], [5.291, 3.91, 18.763], [6.291, 1.945, 16.392], [0.06, 1.801, 14.684], [5.598, 8.856, 12.102], [3.472, 10.322, 15.618], [9.294, 4.921, 14.745], [2.42, 8.07, 14.245], [3.908, 8.175, 15.977], [1.317, 5.741, 18.129], [9.043, 7.019, 14.733], [3.994, 2.026, 15.996], [9.472, 9.171, 14.648], [9.344, 1.273, 12.002], [2.148, 0.058, 13.835]]}, "structure_after_r2SCAN": {"cell_angstrom": [10.5, 10.5, 29.0], "elements": "O Si O O O O Si O O O Si O O Si O O Si Si Si O O Si O O O Si Si O Si O O O Si O O Si Si O O Si O Si O Si O O O O Si Si O O Si O O Si O O Si O O O O O O O Si O O O Si O O O Hf O O O O O Hf O O Hf O O Hf O O O Hf O O O Hf O O O Hf O Hf O O O O O O O O O O O Hf O O Hf Hf Hf O O Hf O O Hf Hf Hf Hf Hf Hf Hf O O O Hf Hf Hf O O O O O O Hf O O O Ti O Dy O O Ti O O O O O Ti O Dy O O Dy Ti O Dy", "tags": "0100100010110011011101001011001101001001100010000001001000010111011011111122122211121122122121122121112221121222221121222221212221111111211112121111111111111111111111", "positions_angstrom": [[7.891, 5.193, 6.404], [9.315, 1.988, 10.653], [6.822, 0.282, 8.134], [1.609, 0.13, 8.085], [1.987, 1.483, 10.318], [0.536, 1.276, 5.963], [8.693, 3.921, 7.069], [8.406, 7.182, 8.106], [2.833, 8.949, 11.748], [0.491, 7.145, 7.998], [8.985, 4.643, 10.155], [7.882, 1.848, 9.902], [2.058, 3.404, 5.455], [9.74, 7.282, 9.044], [9.62, 6.125, 10.184], [7.058, 8.884, 9.969], [4.563, 2.6, 8.343], [2.102, 7.617, 12.566], [3.401, 5.0, 11.497], [7.503, 4.493, 10.763], [5.439, 8.671, 7.838], [10.014, 8.619, 11.594], [3.94, 5.146, 5.316], [1.858, 6.798, 5.725], [3.078, 5.364, 9.948], [4.308, 0.776, 6.014], [6.225, 5.438, 10.804], [0.599, 7.437, 11.976], [6.03, 9.64, 8.988], [7.02, 7.79, 5.932], [1.441, 1.164, 17.246], [3.696, 1.181, 12.329], [7.302, 1.797, 8.4], [9.919, 8.62, 9.966], [4.41, 7.724, 5.57], [0.564, 7.515, 6.402], [6.966, 8.329, 11.486], [9.622, 7.086, 5.774], [4.414, 2.258, 5.266], [3.211, 2.153, 11.149], [8.876, 9.101, 16.058], [1.221, 1.483, 8.887], [6.127, 2.892, 8.441], [3.434, 6.524, 6.052], [5.016, 4.877, 11.713], [3.928, 3.719, 7.388], [5.436, 10.142, 5.657], [4.317, 1.161, 7.606], [8.194, 6.815, 6.525], [3.628, 3.622, 5.8], [8.135, 2.38, 7.116], [8.424, 8.664, 12.148], [0.884, 2.815, 6.384], [3.536, 6.479, 7.662], [10.212, 1.301, 9.464], [1.424, 10.497, 6.463], [8.848, 4.271, 8.629], [2.868, 0.084, 5.726], [5.616, 8.594, 6.221], [9.909, 3.515, 10.805], [0.703, 9.109, 6.144], [6.836, 6.745, 11.529], [2.765, 3.579, 11.85], [4.778, 10.133, 9.939], [10.112, 3.799, 6.295], [4.16, 2.599, 9.898], [4.101, 6.331, 9.145], [1.507, 2.741, 7.9], [5.618, 5.738, 9.309], [0.064, 9.806, 12.538], [4.275, 8.981, 10.981], [4.158, 7.682, 10.032], [4.546, 1.584, 17.093], [4.447, 6.84, 16.913], [10.201, 1.014, 21.408], [8.454, 10.398, 21.121], [10.255, 1.134, 19.284], [6.702, 10.076, 22.933], [8.452, 7.674, 20.929], [8.449, 2.424, 20.922], [10.062, 5.258, 17.624], [6.634, 6.717, 19.346], [2.048, 3.847, 16.124], [4.95, 8.928, 22.51], [10.192, 6.453, 19.319], [9.922, 4.843, 15.669], [1.45, 8.93, 22.514], [1.45, 5.152, 21.124], [8.648, 0.945, 17.244], [4.95, 10.399, 21.119], [8.45, 3.675, 22.508], [8.227, 3.952, 13.428], [8.451, 5.149, 21.122], [8.074, 3.835, 17.541], [8.385, 7.809, 18.891], [3.202, 2.383, 22.878], [3.205, 7.634, 22.886], [10.353, 3.603, 18.667], [6.701, 6.263, 21.413], [3.194, 1.183, 19.285], [10.362, 10.274, 17.139], [0.39, 4.742, 13.426], [4.948, 5.151, 21.122], [6.697, 7.635, 22.881], [6.7, 2.383, 22.876], [3.301, 6.445, 19.194], [0.275, 10.299, 15.04], [4.947, 7.676, 20.926], [1.686, 9.039, 17.103], [4.948, 2.425, 20.922], [10.197, 2.382, 22.881], [1.45, 10.4, 21.121], [3.2, 1.014, 21.407], [1.447, 7.678, 20.932], [1.897, 2.192, 14.089], [8.554, 2.289, 18.701], [8.452, 8.928, 22.512], [3.361, 5.084, 17.269], [3.199, 10.076, 22.934], [1.447, 2.427, 20.924], [4.949, 3.675, 22.508], [10.202, 10.074, 22.937], [10.198, 7.632, 22.89], [1.544, 7.733, 18.728], [10.2, 6.265, 21.416], [1.433, 2.399, 18.837], [1.449, 3.678, 22.51], [6.702, 1.012, 21.406], [3.199, 6.266, 21.414], [7.677, 7.423, 15.681], [10.144, 8.905, 18.61], [2.993, 3.683, 18.708], [6.658, 1.6, 19.166], [6.489, 4.079, 16.202], [4.953, 7.815, 18.667], [4.831, 2.569, 18.829], [6.7, 4.824, 22.936], [7.036, 8.874, 17.946], [8.044, 0.26, 14.315], [8.578, 6.605, 17.305], [6.279, 8.666, 15.036], [10.2, 4.823, 22.938], [3.157, 10.428, 17.565], [3.198, 4.824, 22.938], [4.526, 4.325, 15.626], [7.189, 5.581, 15.162], [8.438, 2.152, 13.841], [4.822, 9.386, 17.178], [6.812, 10.531, 16.326], [2.917, 6.238, 12.424], [3.224, 8.978, 19.068], [0.846, 3.502, 14.759], [5.372, 4.251, 17.968], [6.532, 2.314, 15.241], [-0.682, 2.352, 14.889], [5.517, 8.86, 12.074], [3.418, 10.503, 15.253], [9.28, 5.336, 14.042], [2.28, 8.199, 14.04], [4.15, 8.36, 15.318], [1.433, 6.133, 17.399], [9.064, 7.273, 14.225], [3.898, 2.305, 15.047], [9.368, 9.536, 14.259], [9.069, 1.533, 12.18], [2.013, 0.065, 13.517]]}, "notes_on_the_results": {"known_limit": "Where our DFT code holds a lanthanide's 4f shell in the core, it uses pslibrary's PAW files with an added f projector. That projector was set by agreement with VASP, so a repeat in VASP isn't wholly independent. "}, "run_times": ["melt and quench of 2 cells with the learned potential PET-MAD, 64 runs (166 atoms): 2,446 to 5,198 s each on 4 vCPUs (AMD EPYC, Intel Xeon).", "r²SCAN relaxation in our DFT code, 127 runs (166 atoms): 114 to 1,018 s each on 16 vCPUs (AMD EPYC, Intel Xeon).", "HSE06 single point in our DFT code, 4 runs (166 atoms): 541 to 1,932 s each on 16 vCPUs (AMD EPYC, Intel Xeon)."]}